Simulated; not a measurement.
{"subject": "A step of wet etching: the Si–O bond of Si(CH₂SiH₃)(OH)₂–OSiH₃, attacked in water by HF₂⁻, with 3 further water molecules", "context": "The cluster is a free molecule that stands for one site of a low-k film or a silane's monolayer, with no lattice to hold it. The etchant is met in buffered and dilute HF. Clusters and etchants are crossed systematically, so this needn't be a workable etch, and one step's rate isn't a film's etch rate.", "cluster_smiles": "O[Si:1](O)(C[SiH3])[O:2][SiH3]", "etchant_smiles": "[F-:3].F", "numbered_atoms": "1 is the centre, 2 leaves it, and 3 or an atom like it attacks. Protons on N, O, S and halogens are free to move, so the names are of the starting forms.", "total_charge": -1, "method": {"search": "A learned potential (OrbMol-v2), with a correction for the solvent that we fitted to DFT, searched at random for the complexes, intermediates and saddles, with protons passing directly or by way of the other molecules. It kept only paths on which the named etchant breaks the named bond, though a water may bind the centre too, and which leave the cluster's other bonds whole. So an attack by another of the molecules, on another bond or on a capping group may be faster. Most of that search ran on a quicker network that we taught to copy the potential, which then refined the lowest. All structures are closed shells, so no path by way of radicals, or of the solid's own electrons and holes, was searched.", "structures_and_vibrations": "B3LYP-D4 in PySCF, in a C-PCM continuum of water with SMD's radii (but at least 2 Å for metals), then converged the lowest candidates, followed each saddle downhill to both its ends by relaxations in short steps, and gave the vibrations, by differences of its forces. Its basis is def2-SVP on H to F, and def2-TZVP on heavier atoms without the main groups' f functions, with diffuse functions on N, chalcogens and halogens. Every structure, vibration and energy here is from DFT or beyond. ", "energies": "Final energies are single points by PySCF, in the def2-TZVPD basis with density fitting, in SMD's continuum of water at 25 °C, with SMD18's radii for Br and I and at least 2 Å for each metal. Elements past Kr have def2's scalar-relativistic core potentials, and there is no other relativity, no spin–orbit coupling and no counterpoise correction. The second continuum is C-PCM, with 1.2 times the van der Waals radii (1.32 Å for H, and at least 2.4 Å for metals) and no surface tensions. The values in a vacuum are on the same structures. There most ions with two or more negative charges don't bind their last electrons, which only the basis holds in. CCSD(T) is a composite estimate of its basis limit in a vacuum, with ωB97M-V's solvation energy added: Hartree–Fock in quadruple zeta, MP2's correlation extrapolated from triple and quadruple zeta (both by PySCF), and Psi4's DLPNO-CCSD(T) less its local MP2 in triple zeta, with its normal cut-offs, but for a tight one on pairs and looser ones on triples. The bases are jun-cc-pV(n+d)Z for H, B to F and Al to Cl, cc-pwCVnZ for the d block, and aug-cc-pwCVnZ less its highest diffuse shell for the heavier p block, with core potentials from Cu on. The d block's outer cores and the heavier p block's d shells are correlated, and other cores are frozen. On 14 small reactions of ours, the local approximation was 0.014 eV (0.6% of their mean size) from canonical CCSD(T) on average, and at most 0.04 eV (3%), and bound every complex a little too weakly.", "charges_and_bond_orders": "Charges, Wiberg's bond orders (both in intrinsic atomic orbitals) and frontier levels are ωB97M-V's in SMD. Atoms are numbered by their lines in that point's own structure, and angles are in degrees.", "free_energies": "A free energy adds to each method's energy the zero-point and thermal terms of a rigid rotor and harmonic oscillator, with Grimme's free-rotor entropy for soft modes, at 1 mol/L. Each state is the lowest arrangement that was found for it, with no symmetry number or entropy of conformers, so values are for one bond. Changes of conformer and of hydrogen bonds, the moves of protons away from an intermediate's centre or within the reactants' and products' complexes, and a metal's uptake of water are all taken to be fast.", "barriers_and_rates": "The barrier is the largest rise in free energy along the path, from the separate reactants, their complex, or any intermediate that is reached before that rise's top. B3LYP-D4, with estimated thermal terms, judges which minima off the path are so reached. But where such a minimum seemed deep enough to raise the barrier, and its way in lay within about 30 kJ/mol of that top, ωB97M-V at 25 °C settles it for all methods. Every method's barrier is along the path that is lowest by ωB97M-V, which needn't be its own lowest. Rates are Eyring's, with no tunnelling or recrossing. The continuum is that of pure water at 25 °C at every temperature, which is a rough stand-in for a hot or concentrated bath, and its own entropy is counted in the energy. Bringing molecules together costs a gas's entropy here, so a barrier from the separate reactants probably grows too fast with temperature, by roughly 15 kJ/mol in 100 K, and these rates give no reliable activation energy."}, "known_errors": "These calculations missed their check against measurements, in every method. On 31 measured rates of molecules in water, ωB97M-V's barriers are 13 kJ/mol (17%) off on average, which is over a hundredfold in rate. It orders 49 of 53 clearly different pairs of molecules' rates rightly, but its differences are about as far off as the measured ones are large. Against 19 etch rates of Si, Ge and their compounds, each taken as one site's barrier, it's 27 kJ/mol (30%) off, and orders only 16 of 21 clear pairs rightly, so it doesn't predict selectivities. Its 22 activation energies are 30 kJ/mol (51%) too low on average. No molecule tested an oxidation, fluoride's attack on Si, or any bond of Si or Ge but Si–O, and nothing tested HfO₂, ZrO₂, a low-k film or any III–V compound but AlN. For Si–O bonds, ωB97M-V's barriers are 13 kJ/mol (19%) too high on average for four methylsiloxanes with H₃O⁺ and OH⁻, but 30 (30%) too low against six etch rates of silica. In our own tests, three new searches in place of the one, with an earlier and less thorough way of following them up, moved 102 barriers by 4 kJ/mol (6%) on average, 13 of them by over 10, and by at most 26. Converging and vibrating the structures again in a triple-zeta basis on every atom moved 21 smaller cases' barriers by 1.2 kJ/mol (1.4%) on average, and by at most 4. The forces leave out the grid's response. Adding it, on a finer grid, moved 34 structures' free energies by 0.3 kJ/mol on average (0.4% of a typical barrier), and by at most 3.", "separate_reactants": {"about": "The zero of every level is the cluster alone at 1 mol/L, and the etchant together with its waters at 1 mol/L, each in the continuum. The etchant's waters are arranged as in a further search, for forms with fewer hydrogen bonds, whose softer vibrations lower the free energy. ", "cluster": {"centre": "Si2", "centre's_charge": 1.86, "centre's_neighbours": [{"atoms": "Si2–O6", "group": "O(Si), which leaves", "length_ang": 1.63, "bond_order": 0.72, "charge": -1.02, "hydrogen_bonds_accepted": 0}, {"atoms": "Si2–O1", "group": "OH", "length_ang": 1.647, "bond_order": 0.75, "charge": -0.91, "hydrogen_bonds_accepted": 0, "angle_from_the_leaving_atom": 110}, {"atoms": "Si2–O3", "group": "OH", "length_ang": 1.649, "bond_order": 0.75, "charge": -0.91, "hydrogen_bonds_accepted": 0, "angle_from_the_leaving_atom": 103}, {"atoms": "Si2–C4", "group": "CH₂(Si)", "length_ang": 1.844, "bond_order": 0.77, "charge": -1.15, "angle_from_the_leaving_atom": 112}], "highest_filled_eV": -10.76, "lowest_empty_eV": 0.75}, "etchant_with_its_waters": {"molecules": "HF₂⁻ + 3 H₂O", "highest_filled_eV": -11.33, "imaginary_modes_counted_as_real_per_cm": ["52i"]}}, "mechanism": "associative: the centre takes a new group, and the bond breaks afterwards", "lowest_path_found": [{"point": "the reactants' complex", "molecules": "Si₃CH₁₀O₃ + HF₂⁻ + 3 H₂O", "free_energy_at_25_C_kJ_per_mol": {"ωB97M-V": 19.7, "PBE0-D3(BJ)": 14.4, "r²SCAN-D4": 9.4, "LC-ωPBE-D3(BJ)": 24.2, "ωB97M-V in C-PCM": 14.3}, "energy_without_thermal_terms_by_ωB97M-V_kJ_per_mol": -58.1, "centre": "Si2", "centre's_charge": 1.82, "centre's_neighbours": [{"atoms": "Si2–O6", "group": "O(Si), which leaves", "length_ang": 1.646, "bond_order": 0.69, "charge": -1.02, "hydrogen_bonds_accepted": 0}, {"atoms": "Si2–O1", "group": "OH", "length_ang": 1.635, "bond_order": 0.79, "charge": -0.94, "hydrogen_bonds_accepted": 0, "angle_from_the_leaving_atom": 107}, {"atoms": "Si2–O3", "group": "OH", "length_ang": 1.642, "bond_order": 0.76, "charge": -0.94, "hydrogen_bonds_accepted": 0, "angle_from_the_leaving_atom": 109}, {"atoms": "Si2–C4", "group": "CH₂(Si)", "length_ang": 1.849, "bond_order": 0.78, "charge": -1.13, "angle_from_the_leaving_atom": 111}]}, {"point": "saddle 1", "what": "Between the two ends of its descents, Si2–F8 forms.", "unstable_mode_per_cm": "112i", "that_mode_mostly_changes": ["Si2–F8"], "free_energy_at_25_C_kJ_per_mol": {"ωB97M-V": 63.0, "PBE0-D3(BJ)": 67.4, "r²SCAN-D4": 52.8, "LC-ωPBE-D3(BJ)": 73.3, "ωB97M-V in C-PCM": 61.1}, "energy_without_thermal_terms_by_ωB97M-V_kJ_per_mol": -24.1, "centre": "Si2", "centre's_charge": 1.79, "centre's_neighbours": [{"atoms": "Si2–O6", "group": "O(Si), which leaves", "length_ang": 1.705, "bond_order": 0.6, "charge": -1.04, "hydrogen_bonds_accepted": 0}, {"atoms": "Si2–O1", "group": "OH", "length_ang": 1.678, "bond_order": 0.7, "charge": -0.88, "hydrogen_bonds_accepted": 1, "angle_from_the_leaving_atom": 96}, {"atoms": "Si2–O3", "group": "OH", "length_ang": 1.669, "bond_order": 0.73, "charge": -0.91, "hydrogen_bonds_accepted": 0, "angle_from_the_leaving_atom": 94}, {"atoms": "Si2–C4", "group": "CH₂(Si)", "length_ang": 1.869, "bond_order": 0.75, "charge": -1.11, "angle_from_the_leaving_atom": 98}, {"atoms": "Si2–F8", "group": "F", "length_ang": 2.087, "bond_order": 0.26, "charge": -0.66, "hydrogen_bonds_accepted": 2, "angle_from_the_leaving_atom": 176}]}, {"point": "intermediate 1", "what": "an adduct", "molecules": "Si₃CH₁₀O₃F⁻ + HF + 3 H₂O", "free_energy_at_25_C_kJ_per_mol": {"ωB97M-V": 50.1, "PBE0-D3(BJ)": 53.0, "r²SCAN-D4": 41.4, "LC-ωPBE-D3(BJ)": 58.1, "ωB97M-V in C-PCM": 48.8}, "energy_without_thermal_terms_by_ωB97M-V_kJ_per_mol": -39.7, "centre": "Si2", "centre's_charge": 1.8, "centre's_neighbours": [{"atoms": "Si2–O6", "group": "O(Si), which leaves", "length_ang": 1.766, "bond_order": 0.52, "charge": -1.02, "hydrogen_bonds_accepted": 1}, {"atoms": "Si2–O1", "group": "OH", "length_ang": 1.701, "bond_order": 0.67, "charge": -0.87, "hydrogen_bonds_accepted": 1, "angle_from_the_leaving_atom": 90}, {"atoms": "Si2–O3", "group": "OH", "length_ang": 1.686, "bond_order": 0.7, "charge": -0.9, "hydrogen_bonds_accepted": 0, "angle_from_the_leaving_atom": 90}, {"atoms": "Si2–C4", "group": "CH₂(Si)", "length_ang": 1.877, "bond_order": 0.73, "charge": -1.11, "angle_from_the_leaving_atom": 94}, {"atoms": "Si2–F8", "group": "F", "length_ang": 1.817, "bond_order": 0.41, "charge": -0.65, "hydrogen_bonds_accepted": 1, "angle_from_the_leaving_atom": 176}]}, {"point": "saddle 2", "what": "Between the two ends of its descents, Si2–O6 breaks and H23 moves from F8 to O6.", "unstable_mode_per_cm": "122i", "that_mode_mostly_changes": ["Si2–O6"], "free_energy_at_25_C_kJ_per_mol": {"ωB97M-V": 63.9, "PBE0-D3(BJ)": 68.8, "r²SCAN-D4": 58.2, "LC-ωPBE-D3(BJ)": 74.0, "ωB97M-V in C-PCM": 55.8}, "energy_without_thermal_terms_by_ωB97M-V_kJ_per_mol": -17.0, "centre": "Si2", "centre's_charge": 1.85, "centre's_neighbours": [{"atoms": "Si2–O6", "group": "OH(Si), which leaves", "length_ang": 2.319, "bond_order": 0.18, "charge": -0.9, "hydrogen_bonds_accepted": 0}, {"atoms": "Si2–O1", "group": "OH", "length_ang": 1.644, "bond_order": 0.76, "charge": -0.89, "hydrogen_bonds_accepted": 1, "angle_from_the_leaving_atom": 85}, {"atoms": "Si2–O3", "group": "OH", "length_ang": 1.659, "bond_order": 0.72, "charge": -0.89, "hydrogen_bonds_accepted": 0, "angle_from_the_leaving_atom": 77}, {"atoms": "Si2–C4", "group": "CH₂(Si)", "length_ang": 1.852, "bond_order": 0.77, "charge": -1.13, "angle_from_the_leaving_atom": 83}, {"atoms": "Si2–F9", "group": "F", "length_ang": 1.666, "bond_order": 0.56, "charge": -0.62, "hydrogen_bonds_accepted": 0, "angle_from_the_leaving_atom": 174}], "other_changing_bonds": [{"atoms": "O6–H23", "length_ang": 1.04, "bond_order": 0.62}, {"atoms": "F8–H23", "length_ang": 1.405, "bond_order": 0.21}]}, {"point": "the products' complex", "molecules": "Si₂CH₇O₂F + SiH₄O + F⁻ + 3 H₂O", "free_energy_at_25_C_kJ_per_mol": {"ωB97M-V": 23.5, "PBE0-D3(BJ)": 17.8, "r²SCAN-D4": 10.6, "LC-ωPBE-D3(BJ)": 29.9, "ωB97M-V in C-PCM": 20.0}, "energy_without_thermal_terms_by_ωB97M-V_kJ_per_mol": -55.9, "centre": "Si2", "centre's_charge": 1.89, "centre's_neighbours": [{"atoms": "Si2–O6", "group": "OH(Si), which leaves", "length_ang": 3.62, "bond_order": 0, "charge": -0.92, "hydrogen_bonds_accepted": 1}, {"atoms": "Si2–O1", "group": "OH", "length_ang": 1.63, "bond_order": 0.79, "charge": -0.93, "hydrogen_bonds_accepted": 0}, {"atoms": "Si2–O3", "group": "OH", "length_ang": 1.63, "bond_order": 0.78, "charge": -0.92, "hydrogen_bonds_accepted": 1}, {"atoms": "Si2–C4", "group": "CH₂(Si)", "length_ang": 1.841, "bond_order": 0.78, "charge": -1.15}, {"atoms": "Si2–F9", "group": "F", "length_ang": 1.626, "bond_order": 0.61, "charge": -0.59, "hydrogen_bonds_accepted": 0}]}], "barrier": {"at_25_C_kJ_per_mol": {"ωB97M-V": 63.9, "PBE0-D3(BJ)": 68.8, "r²SCAN-D4": 58.2, "LC-ωPBE-D3(BJ)": 74.0, "ωB97M-V in C-PCM": 61.1}, "range_over_the_methods_kJ_per_mol": 15.8, "that_range_as_percent_of_ωB97M-V's_barrier": 25, "by_ωB97M-V_it_runs": "from the separate reactants to saddle 2", "its_parts_by_ωB97M-V_kJ_per_mol": {"energy_in_a_vacuum": -76.8, "the_continuum": 59.8, "zero_point_energy": 15.9, "thermal_enthalpy": -7.3, "minus_T_times_entropy": 72.4}, "the_same_rise_by_the_structures'_B3LYP-D4_kJ_per_mol": 73.6}, "rates": [{"celsius": 25, "barrier_by_ωB97M-V_kJ_per_mol": 63.9, "log10_of_the_rate_per_second_with_1_mol_per_L_of_etchant": {"ωB97M-V": 1.6, "PBE0-D3(BJ)": 0.7, "r²SCAN-D4": 2.6, "LC-ωPBE-D3(BJ)": -0.2, "ωB97M-V in C-PCM": 2.1}, "log10_of_the_dilute_rate_constant_from_the_separate_reactants_by_ωB97M-V_L_per_mol_s": 1.6}, {"celsius": 80, "barrier_by_ωB97M-V_kJ_per_mol": 76.5, "log10_of_the_rate_per_second_with_1_mol_per_L_of_etchant": {"ωB97M-V": 1.6, "PBE0-D3(BJ)": 0.8, "r²SCAN-D4": 2.4, "LC-ωPBE-D3(BJ)": 0.0, "ωB97M-V in C-PCM": 1.8}}], "net_reaction": {"about": "That bond's reaction with the neutral reagent, between separate molecules in the continuum with no explicit water, each at 1 mol/L but for water, which is pure. Against eight measured equilibria, ωB97M-V's net reactions are 28 kJ/mol (109%) too favourable for the four in which HF replaces a borate's OH, and 6 (47%) off on average for the rest. Against the NBS tables (Wagman et al., J. Phys. Chem. Ref. Data 11, Suppl. 2, 1982), ωB97M-V in SMD hydrates a lone HF 14 kJ/mol (43%) too weakly, and a water 4 kJ/mol (16%) too strongly, which by itself makes the side with HF too high.", "smiles": "F + O[Si](O)(C[SiH3])O[SiH3] >> O[SiH3] + O[Si](O)(F)C[SiH3]", "free_energy_at_25_C_kJ_per_mol": {"ωB97M-V": -32.7, "PBE0-D3(BJ)": -29.9, "r²SCAN-D4": -35.2, "LC-ωPBE-D3(BJ)": -28.5, "CCSD(T)": -30.5, "ωB97M-V in C-PCM": -30.2}, "energy_without_thermal_terms_by_ωB97M-V_kJ_per_mol": -24.3}, "other_saddles_or_held_points": {"about": "These are the structures' own B3LYP-D4 energies, with no thermal terms, above the reactants' complex. None is on the paths above.", "list": [{"between": ["the products' complex", "an adduct"], "is_a_saddle": true, "energy_kJ_per_mol": 49.8, "changing_bonds_ang": ["Si–O 2.27"]}, {"between": ["the reactants' complex", "an adduct"], "is_a_saddle": true, "energy_kJ_per_mol": 68.0, "changing_bonds_ang": ["Si–F 2.35", "O–H 1.37", "F–H 1.03"]}, {"between": ["the reactants' complex", "a side reaction's product"], "is_a_saddle": true, "energy_kJ_per_mol": 71.6, "changing_bonds_ang": ["Si–F 2.27"]}, {"between": ["intermediate 1", "a side reaction's product"], "is_a_saddle": true, "energy_kJ_per_mol": 73.2, "changing_bonds_ang": ["Si–F 2.23", "Si–F 2.05"]}, {"between": ["the reactants' complex", "an adduct"], "is_a_saddle": true, "energy_kJ_per_mol": 84.5, "changing_bonds_ang": ["Si–F 2.40", "O–H 1.47", "F–H 1.00"]}, {"between": ["intermediate 1", "an adduct"], "is_a_saddle": true, "energy_kJ_per_mol": 88.4, "changing_bonds_ang": ["O–H 1.40", "F–H 1.33", "O–H 1.08", "O–H 1.24", "O–H 1.08", "O–H 1.18"]}]}, "starts_in_the_search": 9669, "series": ["Si(OH)₂R–OSiH₃, in which what changes is the group R on the centre", "Si(CH₂SiH₃)(OH)₂–OSiH₃ with each etchant"], "structures_ang": {"the separate cluster": ["O -1.014 1.375 -1.493", "Si -0.791 0.873 0.060", "O -1.756 1.722 1.092", "C -1.087 -0.947 0.074", "Si -0.085 -1.966 -1.141", "O 0.716 1.238 0.562", "Si 2.195 0.814 1.136", "H -0.946 2.319 -1.699", "H -2.714 1.701 0.945", "H -0.874 -1.316 1.093", "H -2.158 -1.138 -0.118", "H 1.363 -1.646 -1.023", "H -0.506 -1.691 -2.538", "H -0.257 -3.418 -0.878", "H 2.598 1.795 2.171", "H 2.138 -0.544 1.731", "H 3.178 0.829 0.027"], "the reactants' complex": ["O -0.104 -1.367 1.703", "Si 0.436 0.108 1.247", "O 1.736 0.032 0.248", "C 0.935 1.061 2.750", "Si 1.827 2.679 2.444", "O -0.794 0.861 0.453", "Si -1.333 2.179 -0.361", "F 1.368 -0.818 -2.202", "F -0.637 -0.013 -3.014", "O 1.054 -3.401 -1.655", "O -2.694 -1.296 -1.796", "O -1.206 -2.948 -0.134", "H -0.532 -1.959 1.019", "H 1.613 -0.294 -0.681", "H 0.024 1.271 3.338", "H 1.582 0.428 3.382", "H 1.110 3.501 1.432", "H 1.920 3.481 3.692", "H 3.207 2.443 1.946", "H -0.285 2.710 -1.266", "H -2.528 1.793 -1.147", "H -1.715 3.239 0.605", "H 0.285 -0.375 -2.645", "H 1.211 -2.462 -1.921", "H 0.902 -3.877 -2.486", "H -1.985 -0.786 -2.248", "H -3.192 -0.634 -1.293", "H -0.434 -3.183 -0.703", "H -1.772 -2.377 -0.705"], "saddle 1": ["O 0.579 0.190 -1.350", "Si -0.476 0.953 -0.292", "O -1.910 1.560 -0.893", "C -0.306 0.597 1.535", "Si -1.619 1.410 2.583", "O 0.315 2.463 -0.318", "Si 1.844 2.976 -0.548", "F -1.544 -0.838 -0.377", "F -0.010 -4.255 -1.546", "O -0.008 -2.834 0.380", "O -0.903 -1.849 -2.768", "O 2.323 -1.423 0.109", "H -0.643 -2.099 0.157", "H -2.586 0.871 -0.970", "H 0.669 0.990 1.872", "H -0.326 -0.480 1.754", "H -2.971 0.878 2.266", "H -1.651 2.882 2.374", "H -1.377 1.172 4.032", "H 2.221 2.982 -1.986", "H 1.959 4.365 -0.034", "H 2.822 2.123 0.181", "H 0.223 -0.574 -1.848", "H 0.878 -2.389 0.394", "H 1.836 -0.749 -0.419", "H -0.571 -2.739 -2.547", "H -1.383 -1.574 -1.955", "H 2.616 -0.952 0.903", "H -0.001 -3.656 -0.690"], "intermediate 1": ["O -0.202 -0.411 -1.875", "Si -0.774 0.481 -0.544", "O -1.609 1.920 -0.814", "C -0.603 -0.202 1.195", "Si -1.190 0.986 2.508", "O 0.752 1.367 -0.477", "Si 1.136 2.889 -0.937", "F -2.354 -0.394 -0.743", "F 0.545 -3.649 0.096", "O 2.919 -0.082 0.313", "O -2.160 -3.141 -0.515", "O 1.809 -2.058 -1.166", "H 2.866 -0.215 1.272", "H -2.559 1.795 -0.951", "H 0.456 -0.418 1.411", "H -1.168 -1.138 1.319", "H -0.451 2.276 2.452", "H -0.997 0.427 3.875", "H -2.639 1.291 2.359", "H 2.613 3.024 -0.831", "H 0.752 3.177 -2.344", "H 0.524 3.924 -0.063", "H -0.875 -1.006 -2.238", "H 2.135 0.483 0.089", "H 1.105 -1.457 -1.531", "H -1.221 -3.288 -0.286", "H -2.253 -2.168 -0.571", "H 2.324 -1.456 -0.566", "H 1.119 -2.955 -0.435"], "saddle 2": ["O 0.634 0.078 -1.287", "Si 1.220 -0.354 0.187", "O 1.486 -1.969 0.454", "C 0.852 0.724 1.648", "Si 1.102 -0.080 3.320", "O -0.915 -1.168 0.585", "Si -1.293 -2.767 0.411", "F -2.727 0.469 0.508", "F 2.799 0.078 -0.120", "O -1.024 2.986 -3.041", "O 1.681 2.221 -2.661", "O -1.950 0.604 -1.901", "H -0.338 0.153 -1.466", "H 2.383 -2.279 0.260", "H -0.185 1.092 1.602", "H 1.517 1.604 1.596", "H 0.166 -1.213 3.531", "H 0.879 0.905 4.412", "H 2.490 -0.597 3.457", "H -0.745 -3.577 1.525", "H -0.804 -3.308 -0.880", "H -2.776 -2.885 0.433", "H -1.691 -0.474 0.599", "H -0.060 2.823 -2.948", "H -1.428 2.179 -2.655", "H 1.387 1.436 -2.141", "H 2.140 2.785 -2.020", "H -2.438 -0.047 -2.428", "H -2.360 0.584 -0.980"], "the products' complex": ["O 0.115 2.233 -0.899", "Si 1.341 1.526 -0.091", "O 1.645 0.012 -0.613", "C 1.173 1.513 1.742", "Si 2.576 0.777 2.748", "O -2.107 0.769 -0.891", "Si -2.916 0.370 0.494", "F -1.618 -1.001 -2.568", "F 2.612 2.466 -0.471", "O 0.568 -2.227 0.776", "O 0.908 -0.747 -3.013", "O -1.496 -3.032 -0.933", "H -0.752 1.742 -0.917", "H 1.408 -0.247 -1.558", "H 0.251 0.956 1.990", "H 1.017 2.552 2.082", "H 2.780 -0.655 2.414", "H 2.276 0.876 4.200", "H 3.847 1.501 2.488", "H -4.109 -0.458 0.183", "H -3.336 1.640 1.133", "H -2.048 -0.382 1.435", "H -1.922 0.042 -1.588", "H -0.173 -2.509 0.193", "H 0.954 -1.449 0.324", "H -0.084 -0.834 -2.901", "H 1.034 -0.062 -3.686", "H -2.358 -3.089 -0.494", "H -1.584 -2.282 -1.582"]}, "run_times": ["search by a learned potential (OrbMol-v2) plus a model of solvation (29 atoms): 902 s on 32 vCPUs (AMD EPYC).", "convergence of saddles, with the descents to their ends, by B3LYP-D4 in C-PCM water, in PySCF, 16 runs (29 atoms): 152 to 2,702 s each on 8 vCPUs (AMD EPYC, Intel Xeon).", "relaxation of the lowest candidates by B3LYP-D4 in C-PCM water, in PySCF, 4 runs (17 to 29 atoms): 210 to 1,112 s each on 8 vCPUs (AMD EPYC, Intel Xeon).", "vibrations by B3LYP-D4 in C-PCM water, in PySCF, 5 runs (29 atoms): 535 to 1,120 s each on 32 vCPUs (AMD EPYC, Intel Xeon).", "def2-TZVPD single points in PySCF, in four functionals in SMD water, and in ωB97M-V also in C-PCM and a vacuum, 10 runs (29 atoms): 520 to 709 s each on 8 vCPUs (AMD EPYC, Intel Xeon).", "search by a learned potential (OrbMol-v2) plus a model of solvation, 3 runs (12 to 17 atoms): 39 to 333 s each on 16 vCPUs (AMD EPYC).", "vibrations by B3LYP-D4 in C-PCM water, in PySCF (17 atoms): 221 s on 16 vCPUs (Intel Xeon).", "relaxation of the lowest candidates by B3LYP-D4 in C-PCM water, in PySCF, 4 runs (2 to 13 atoms): 12 to 165 s each on 4 vCPUs (AMD EPYC).", "vibrations by B3LYP-D4 in C-PCM water, in PySCF, 4 runs (2 to 13 atoms): 7 to 311 s each on 4 vCPUs (AMD EPYC).", "search by a learned potential (OrbMol-v2) plus a model of solvation, 2 runs (2 to 6 atoms): 11 to 18 s each on 4 vCPUs (AMD EPYC).", "def2-TZVPD single points in PySCF, in four functionals in SMD water, and in ωB97M-V also in C-PCM and a vacuum, 5 runs (2 to 17 atoms): 11 to 249 s each on 4 vCPUs (AMD EPYC, Intel Xeon)."]}